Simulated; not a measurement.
{"formula": "TaCo2", "space_group": "Fd-3m", "property": "relaxed structure and ground state", "method": {"name": "r²SCANh", "program": "dft", "in_general": "The crystal is relaxed with density functional theory in a plane-wave PAW code, using r²SCANh, a hybrid of r²SCAN with a tenth of exact exchange, with spin. DFT starts from a learned potential's guess (PET-MAD or PET-OMat) where that lies near the starting structure, and from the starting structure too where the guess goes far. A few collinear magnetic orders are tried wherever a moment survives, and the relaxation keeps the starting symmetry unless such an order lowers it. All this is at 0 K, for perfectly ordered crystals, without zero-point energy, spin–orbit coupling, a Hubbard U or long-range dispersion forces. Here r²SCAN relaxes each crystal first and searches its magnetic orders. r²SCANh then relaxes it again on a coarser k-mesh, and its energy is corrected to the usual mesh by the change that r²SCAN shows between the two. That leaves an error of about 2 meV per atom in an insulator, and up to 20 in a metal. Where both functionals give a crystal no moments and a gap of over 0.15 eV, and r²SCAN shows that the coarser mesh displaces its structure, that is corrected in the same way.", "caveats": ["In a magnetic alloy or element, r²SCANh has several states of the d orbitals, and one of lower symmetry may lie below this one. In our tests in HSE06 one did in four of eight such metals, by 0.04 to 0.21 eV per atom. Opposed spins can themselves lower the symmetry and reach such a state, so the difference between the two orders may be off by as much.", "The hcp Co that was compared keeps the crystal's symmetry. In our tests in HSE06, a state of its d orbitals with lower symmetry lay up to 0.11 eV per atom below that, though still above fcc Co."]}, "notes": ["In a magnetic alloy or element, r²SCANh has several states of the d orbitals, and one of lower symmetry may lie below this one. In our tests in HSE06 one did in four of eight such metals, by 0.04 to 0.21 eV per atom. Opposed spins can themselves lower the symmetry and reach such a state, so the difference between the two orders may be off by as much.", "r²SCANh began from r²SCAN's result, and ran on a coarser k-mesh. Its energy is corrected to the usual mesh by the change that r²SCAN shows between the two, which in a metal leaves it uncertain by 5 to 20 meV per atom.", "The hcp Co that was compared keeps the crystal's symmetry. In our tests in HSE06, a state of its d orbitals with lower symmetry lay up to 0.11 eV per atom below that, though still above fcc Co."], "structure": {"origin_choice": 2, "cell": {"a": 6.774}, "sites": [["Ta", "8a", 0.125, 0.125, 0.125], ["Co", "16d", 0.5, 0.5, 0.5]], "relaxed_in": "r²SCANh", "starting_structure": "a measured one from the Crystallography Open Database", "before_relaxation": {"space_group": "Fd-3m", "origin_choice": 2, "cell": {"a": 6.71}, "sites": [["Ta", "8a", 0.125, 0.125, 0.125], ["Co", "16d", 0.5, 0.5, 0.5]]}}, "values": {"volume_Å3_per_atom": 12.95, "density_g_per_cm3": 12.77, "formation_energy_eV_per_atom": -0.035, "band_gap_eV": 0.0, "magnetic_order": "ferromagnetic", "net_spin_moment_μB_per_formula_unit": 3.32, "largest_atomic_spin_moment_μB": 1.7}, "measured": ["Measured at an unlisted temperature: a = 6.710 Å (Dopovidi Akademii Nauk Ukrains'koi RSR, Seriya A: Fiziko-Tekhnichni ta Matematichni Nauki, page 852, 1971; COD 1525074). The relaxed volume is 2.9% larger."], "notes_on_the_results": {"notes": ["Relaxed TaCo₂: space group Fd-3m, 6 atoms in the primitive cell, 12.95 Å³ per atom, 12.77 g/cm³", "Neighbours: Ta has 12 Co at 2.81 Å and 4 Ta at 2.93 Å. Co has 6 Co at 2.40 Å and 6 Ta at 2.81 Å [icosahedron].", "Formation energy: −0.035 eV per atom, from bcc Ta (space group Im-3m) and ferromagnetic fcc Co (space group Fm-3m; r²SCANh puts this form 136 meV per atom lower than hcp Co).", "Magnetism: ferromagnetic, with a net moment of 3.32 μB per formula unit (μ₀M = 0.997 T). The moments within atomic spheres, whose radii are about 0.4 of each atom's shortest bond and so grow with it, are Ta 0.21, Co 1.70 μB. r²SCAN searched the magnetic orders from six collinear starts, and its best with opposed spins was then relaxed in r²SCANh too. In r²SCANh that lies 4.8 meV per Co above parallel spins, give or take 30 on these k-meshes, which is too little to rank them. In r²SCAN itself, the best order with opposed spins lies 35 meV per Co above parallel spins.", "r²SCAN had relaxed the crystal to 12.84 Å³ per atom.", "Band gap (r²SCANh): none, so it is a metal."]}, "run_times": {"this_calculation": ["r²SCAN single point, 14 runs: from 7 s (6 atoms, 432 k-points, light settings) to 78 s (6 atoms, 1,152 k-points, spin-polarised) on 4 vCPUs, summing to 7.2 min.", "r²SCAN single point (12 atoms, 784 k-points, spin-polarised): 15 s on 16 vCPUs (AMD EPYC).", "r²SCAN relaxation (6 atoms, 8×8×8 k-mesh, spin-polarised, 6 steps): 23 s on 4 vCPUs (Intel Xeon).", "r²SCAN relaxation, 2 runs (spin-polarised, 7 steps): 13 s (6 atoms, 8×8×8 k-mesh) and 13 s (12 atoms, 256 k-points) on 16 vCPUs (AMD EPYC).", "r²SCANh single point, 6 runs (6 atoms, 6×6×6 k-mesh, spin-polarised): 32 s to 1.9 min each on 16 vCPUs, summing to 7.4 min.", "r²SCANh relaxation, 2 runs (6 atoms, 6×6×6 k-mesh, spin-polarised): 93 s (3 steps) and 5.7 min (5 steps) on 16 vCPUs (AMD EPYC).", "Together these used 4.6 vCPU-hours."]}}